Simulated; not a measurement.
{"formula": "KHgZnF6", "space_group": "P-31c", "property": "band gap", "method": {"name": "HSE06, without phonons or spin–orbit coupling", "program": "The DFT code, with its own PAW data", "known_error": "We have no test on such magnets, and in our tests on 44 magnetic insulators of 3d metals HSE06 missed the measured gap by 0.7 eV on average."}, "notes": ["HSE06 with spin–orbit coupling isn't set up here for magnets.", "Spin–orbit coupling, which is left out, may change this gap.", "The remaining notes are on the crystal's structure and ground state.", "Without a U, r²SCAN can turn an insulating oxide or halide with moments into a metal.", "r²SCAN can give a metal moments that are too large, or that the real one lacks, and can choose the wrong order."], "caution": "The crystal's structure or ground state is in some doubt; see the notes after the results.", "structure": {"cell": {"a": 5.665, "c": 10.934}, "sites": [["K", "2b", 0, 0, 0], ["Hg", "2c", "1/3", "2/3", 0.25], ["Zn", "2d", "2/3", "1/3", 0.25], ["F", "12i", 0.0266, 0.3887, 0.6479]], "relaxed_in": "r²SCAN", "starting_structure": "a calculated one from the Alexandria database"}, "values": {"band_gap_eV": 0.61, "gap_type": null, "least_direct_gap_eV": null, "band_gap_with_spin_orbit_eV": null, "sizes_of_the_largest_moments_within_atomic_spheres_μB": {"Hg": 0.3, "F": 0.2}}, "ground_state": {"method": "r²SCAN", "program": "dft", "energy_above_hull_meV_per_atom": 75, "band_gap_eV": 0.0, "band_gap_with_spin_orbit_eV": 0.0, "magnetic_order": "ferromagnetic", "kind_of_order_is_decided_in_this_method": false}, "notes_on_the_results": {"notes": ["By itself the majority spin has a gap of 5.42 eV, and the minority spin one of 0.61.", "The band edges were sought over the whole zone, but the least direct gap wasn't.", "HSE06's state is the lowest that the DFT code found in a search among other orbitals, spin states and valences, in the ground state's cell and magnetic order.", "It lies 11 meV per atom below the state that HSE06 reaches without a search, which has no gap.", "Atoms of F whose moments are alike in size in r²SCAN, at about 0.12 μB, have from 0.01 to 0.20 μB in it.", "Its electrons have less symmetry than the structure, which wasn't relaxed in that state.", "A distortion would probably widen the gap.", "The search can miss a lower state, and doesn't try orders of the charges or orbitals that need a larger cell.", "The gap is from a k-mesh of 75 points, and changes by under 1% on one of 196.", "The structure was relaxed as a metal's, since r²SCAN leaves it no gap.", "The remaining notes are on the crystal's structure and ground state.", "The magnetic order is undecided, since the lowest states are too close to rank with confidence.", "The Hg ions lie on a symmetry axis and, by a rough count from the net moment, may have their d level partly filled. Uniform strains that split it led to no clearly lower state, but no run started from a Jahn–Teller distortion that alternates from ion to ion. So r²SCAN could have missed a gap that needs such a distortion, or an order of the orbitals or charges."]}, "run_times": {"this_property": ["HSE06 single point (18 atoms, 75 k-points, spin-polarised): 6.4 min on 16 vCPUs (Intel Xeon).", "HSE06 search for a lower state of the electrons (18 atoms, 75 k-points, spin-polarised): 33 min on 16 vCPUs (Intel Xeon).", "HSE06 single point with a search for the band edges (18 atoms, 75 k-points, spin-polarised): 5.5 min on 16 vCPUs (Intel Xeon).", "HSE06 single point with a search for the band edges, on a denser k-mesh (18 atoms, 196 k-points, spin-polarised): 9.6 min on 16 vCPUs (Intel Xeon).", "Together these used 15 vCPU-hours."]}}